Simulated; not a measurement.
{"formula": "Mg2ZnAs2", "space_group": "Ibam", "property": "electric field gradients and quadrupole couplings", "method": {"name": "r²SCAN", "program": "dft", "known_error": "In our tests on 74 crystals, 83 quadrupole couplings of various elements lay typically 10% from the measured ones, and within 25% four times in five, though small ones can be far off."}, "notes": ["The gradients are for atoms at rest. Vzz is the tensor's principal value of largest size. A coupling is the size of eQVzz/h, for the isotope's tabulated quadrupole moment Q (Stone, IAEA, INDC(NDS)-0833, 2021)."], "caution": "The crystal's structure or ground state is in some doubt; see the notes after the results.", "values": {"sites": {"Mg": {"Vzz_1e21_V_per_m2": -0.56, "asymmetry": 0.35, "isotope": "25Mg", "quadrupole_coupling_size_MHz": 2.68, "highest_NQR_line_MHz": 0.787}, "Zn": {"Vzz_1e21_V_per_m2": -1.34, "asymmetry": 0.58, "isotope": "67Zn", "quadrupole_coupling_size_MHz": 3.96, "highest_NQR_line_MHz": 1.12}, "As": {"Vzz_1e21_V_per_m2": 8.77, "asymmetry": 0.75, "Vzz_axis": "at 33° to its shortest bond (to Zn)", "isotope": "75As", "quadrupole_coupling_size_MHz": 66.0, "highest_NQR_line_MHz": 35.9}}}, "structure": {"cell": {"a": 6.477, "b": 11.012, "c": 5.532}, "sites": [["Mg", "8j", 0.1549, 0.368, 0], ["Zn", "4a", 0, 0, 0.25], ["As", "8j", 0.242, 0.1299, 0]], "relaxed_in": "r²SCAN", "starting_structure": "a guess, made by putting other elements into another crystal's structure, and relaxing or resizing it with learned potentials"}, "ground_state": {"method": "r²SCAN", "program": "dft", "energy_above_hull_meV_per_atom": 83, "magnetic_order": "none"}, "notes_on_the_results": {"notes": ["By Löwdin's projections, As's p orbital along the axis of Vzz holds 1.54 electrons, and the two across it 1.66 each on average. These counts move charge from anions to cations, so they compare only between sites with like neighbours, and to about 0.03 electron. In our tests an imbalance of under 0.2 electron followed the gradient poorly.", "The remaining notes are on the crystal's structure and ground state.", "Another structure of this formula, one from the Materials Project in space group P3m1, lies 74 meV per atom below the crystal.", "In r²SCAN, a gap as narrow as this crystal's is often half the real one, or less."]}, "run_times": {"this_property": ["r²SCAN single point with electric field gradients (10 atoms, 240 k-points): 16 s on 4 vCPUs (AMD EPYC).", "r²SCAN single point (10 atoms, 240 k-points): 18 s on 4 vCPUs (AMD EPYC).", "Together these used 2.3 vCPU-minutes."]}}